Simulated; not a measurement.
{"formula": "DyNi2Si2", "space_group": "I4/mmm", "property": "plasma frequency and Fermi velocity", "method": {"name": "r²SCAN", "program": "Our DFT code and BoltzTraP2 26.3.1", "known_error": "In our tests on 28 metals, its plasma frequencies missed the measured ones by 13% in the median and were mostly too high, most of all in the magnets Fe and FeSn, at 1.7 and 2.6 times the measured."}, "notes": ["BoltzTraP2 interpolated the bands from 264 irreducible k-points. The sums over the Fermi surface are at 300 K, without spin–orbit coupling. The plasma frequency is Drude's, unscreened. All electrons are taken to have one mean free path λ, which isn't calculated. Correlations that make electrons heavier are left out.", "The remaining notes are on the crystal's structure and ground state.", "Dy is calculated as trivalent, with its 4f electrons held in the core, so their moment and levels are left out. Its PAW file is pslibrary's, regenerated with an added f projector that was set by agreement with VASP."], "values": {"plasma_frequency_eV": 5.06, "rms_fermi_velocity_1e5_m_per_s": 4.76, "resistivity_times_mean_free_path_1e-16_ohm_m2": 10.2, "lowest_plasma_frequency_eV": 4.58, "highest_plasma_frequency_eV": 5.91, "resistivity_times_mean_free_path_along_best_axis_1e-16_ohm_m2": 8.17, "resistivity_times_mean_free_path_along_worst_axis_1e-16_ohm_m2": 11.7}, "structure": {"cell": {"a": 3.94, "c": 9.473}, "sites": [["Dy", "2a", 0, 0, 0], ["Ni", "4d", 0, 0.5, 0.25], ["Si", "4e", 0, 0, 0.3723]], "relaxed_in": "r²SCAN", "starting_structure": "a calculated one from the Materials Project"}, "ground_state": {"method": "r²SCAN", "program": "our DFT code", "energy_above_hull_meV_per_atom": 0, "magnetic_order_without_4f_moments": "none"}, "notes_on_the_results": {"notes": ["The plasma frequency is 4.58 eV in the ab plane and 5.91 along c, with a root mean square of 5.06.", "The resistivity times λ is 11.7 × 10⁻¹⁶ Ω m² in the ab plane and 8.17 along c, with a harmonic mean of 10.2."]}, "run_times": {"this_property": ["Our DFT code, r²SCAN single point with band energies, 3 runs (5 atoms, 600 k-points): from 10 s (bands at 100 k-points) to 14 s (bands at 264 k-points) on 4 vCPUs, summing to 37 s.", "BoltzTraP2, band interpolation and Boltzmann transport, 2 runs (5 atoms, 4 bands): 8 s (100 irreducible k-points) and 8 s (264 irreducible k-points) on 4 vCPUs (AMD EPYC).", "Together these used 3.5 vCPU-minutes."]}}